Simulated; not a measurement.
{"formula": "FeScO3", "space_group": "Pnma", "property": "relaxed structure and formation energy", "method": {"name": "r²SCAN+U (U = 2.5 eV on Fe)", "program": "dft", "known_error": "On oxides and halides with a U in our tests, it missed measured formation enthalpies by 0.03 eV per atom and volumes by 1% on average. Its competing phases and elements may have used any of our builds. Put on one zero, their energies agreed within 0.13 meV per atom in nine of ten, but about one magnetic run in fifty ended in another state."}, "notes": ["A learned potential took the relaxation's first steps, and DFT finished it. No distortion of lower symmetry was looked for, except any that an order of spins or orbitals brings, so the crystal may be unstable against one.", "The hull is built from a list of measured and predicted phases of these elements, in the same method. Most of those were relaxed by a learned potential and then loosely by DFT, which in a few left the potential's cell as it was.", "The energies of the metals with a U, and of O₂, F₂ and Cl₂, each have a shift that is fitted to measured formation enthalpies.", "A label such as O1 counts that element's sites, in the structure's order.", "The formation energy is relative to Fe's fitted energy, hcp Sc (ferromagnetic in r²SCAN, unlike the real metal; the moments lower that metal by about 40 meV per Sc atom) and O₂'s fitted energy.", "In our tests on oxides, the gap in r²SCAN with a U missed measured ones by 0.5 eV on average, and was about as often too wide as too narrow.", "r²SCAN+U can choose the wrong magnetic order, or give one to a crystal that really has none."], "values": {"formation_energy_eV_per_atom": -2.775, "energy_above_hull_meV_per_atom": 49, "band_gap_eV": 2.6, "gap_is_direct": true, "least_direct_gap_eV": 2.6, "density_g_per_cm3": 4.79, "volume_Å3_per_atom": 10.31, "magnetic_order": "antiferromagnetic", "kind_of_order_is_decided_in_this_method": true, "net_moment_μB_per_formula_unit": 0.0, "dimensions_of_bonding": 3, "is_polar": false, "nearest_neighbours_Å": {"Fe–O": 1.97, "Sc–O": 2.06}, "neighbours": {"Fe": "6 O (2 at 1.97, 2 at 1.99 and 2 at 2.06 Å) [FeO₆ octahedron, angles 86 to 94°]", "Sc": "8 O (6 at 2.06 to 2.35 and 2 at 2.77 Å) [1 more O at 3.21 Å]", "O1": "2 Sc at 2.06 and 2.15 Å and 2 Fe at 2.06 Å", "O2": "2 Fe at 1.97 and 1.99 Å and 3 Sc (1 at 2.10, 1 at 2.35 and 1 at 2.77 Å)"}, "shortest_distances_of_other_pairs_Å": {"Fe–Sc": 3.0, "Sc–Sc": 3.51, "Fe–Fe": 3.69}, "lowest_mixture_of_other_formulas": [{"formula": "Fe2O3", "space_group": "R-3c", "share_of_atoms": 0.5, "formation_energy_eV_per_atom": -1.703, "structure_is_from": "the Materials Project"}, {"formula": "Sc2O3", "space_group": "Ia-3", "share_of_atoms": 0.5, "formation_energy_eV_per_atom": -3.946, "structure_is_from": "the Materials Project"}], "energy_above_that_mixture_meV_per_atom": 49}, "structure": {"cell": {"a": 5.382, "b": 7.591, "c": 5.047}, "sites": [["Fe", "4a", 0, 0, 0], ["Sc", "4c", 0.0694, 0.25, 0.4735], ["O", "4c", 0.4345, 0.25, 0.6452], ["O", "8d", 0.1911, 0.5746, 0.687]], "relaxed_in": "r²SCAN+U (U = 2.5 eV on Fe)", "before_relaxation": {"source": "a calculated one from the Materials Project", "space_group": "Pnma", "cell": {"a": 5.421, "b": 7.674, "c": 5.102}, "sites": [["Fe", "4a", 0, 0, 0], ["Sc", "4c", 0.07, 0.25, 0.4747], ["O", "4c", 0.4362, 0.25, 0.6462], ["O", "8d", 0.1875, 0.575, 0.6848]]}}, "notes_on_the_results": {"notes": ["Through its 6 O, Fe shares faces with 2 Sc, edges with 4 Sc, and corners with 6 Fe (Fe–O–Fe 134 to 137°) and 2 Sc. Through its 8 O, Sc shares faces with 2 Fe, edges with 4 Fe and 4 Sc, and corners with 2 Fe and 6 Sc.", "Another structure of this formula, one from the Materials Project in space group P6_3cm, lies 26 meV per atom below the crystal. That structure has a formation energy of −2.802 eV per atom and 11.1 Å³ per atom, and is listed with 30 atoms in its primitive cell. On its own mesh of k-points, that structure's gap is 2.0 eV in r²SCAN+U (a full calculation may find another magnetic order, and a gap that differs by about 1 eV).", "Occupations of the d shells' natural orbitals, out of 1 for each spin, with U = 2.5 eV on Fe: Fe, majority 1.00 × 3, 0.99, 0.98 and minority 0.28, 0.26, 0.10, 0.09 × 2.", "The band gap is direct, at the zone-boundary point k = (0, 0.5, 0.5). Here k is in the reciprocal axes of the conventional cell."]}, "run_times": {"relaxation_and_ground_state": ["The learned potential PET-OMat, first guess at the structure, which DFT may not use (20 atoms): 16 s on 4 vCPUs (AMD EPYC).", "r²SCAN+U single point, 10 runs (20 atoms, spin-polarised): from 12 s (54 k-points, light settings) to 68 s (75 k-points) on 4 vCPUs (AMD EPYC), summing to 3.2 min.", "r²SCAN+U single point, 15 runs (spin-polarised): from 8 s (20 atoms, 54 k-points, light settings) to 19 s (40 atoms, 3×3×3 k-mesh, light settings) on 16 vCPUs (AMD EPYC), summing to 3.5 min.", "r²SCAN+U relaxation, 3 runs (20 atoms, spin-polarised): from 11 s (54 k-points, 5 steps) to 87 s (200 k-points, 12 steps) on 16 vCPUs (AMD EPYC), summing to 1.9 min.", "r²SCAN+U search for the lowest filling of the orbitals (20 atoms, 18 k-points, spin-polarised, light settings): 32 s on 4 vCPUs (AMD EPYC).", "r²SCAN+U single point (20 atoms, 54 k-points, light settings): 13 s on 4 vCPUs (AMD EPYC).", "r²SCAN+U single point with band energies, 2 runs (20 atoms, 200 k-points, spin-polarised): 16 s (bands at 5 k-points) and 26 s (bands at 103 k-points) on 16 vCPUs (AMD EPYC).", "Together these used 1.9 vCPU-hours."]}}